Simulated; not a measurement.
{"material": "amorphous Bi₅₃Pb₂₈Al₁₉ oxide", "nominal_atomic_percent": {"Al": 8.05, "Bi": 22.46, "O": 57.63, "Pb": 11.86}, "how_its_cells_were_made": "The learned potential PET-MAD-S 1.6 cooled 6 melts of about 98 atoms (starting temperature 4100 to 4500 K) at 90 to 99 K/ps, with its pressure corrected to DFT's, to 45% of their starting temperature, and then to 300 K in a few ps. VASP, in r²SCAN+rVV10 without spin, then relaxed each glass's atoms and volume at 0 K. Springs kept the hot anions from pairing. So fast a quench leaves more disorder than a real glass has, and the composition may really crystallise or unmix.", "cell": "Number 1 of 6. One cell's values scatter about the glass's.", "atoms_in_the_cell": {"Al": 8, "Bi": 22, "O": 57, "Pb": 12}, "structure": {"method": "A learned potential's quench, last relaxed in r²SCAN+rVV10 by our DFT code.", "cubic_cell_side_angstrom": 12.212, "positions_angstrom": {"Al": [[8.13, 4.12, 10.93], [6.04, 4.41, 4.92], [2.67, 11.2, 7.23], [11.49, 1.92, 3.36], [8.61, 6.26, 6.23], [11.1, 0.86, 0.42], [10.31, 4.88, 8.77], [3.46, 9.57, 4.32]], "Bi": [[1.94, 0.34, 4.3], [1.92, 1.92, 0.94], [0.36, 10.25, 11.96], [1.32, 6.06, 8.56], [11.99, 9.72, 8.53], [2.81, 7.39, 0.56], [6.65, 6.93, 11.81], [9.27, 10.11, 6.18], [6.91, 4.26, 7.8], [8.18, 4.82, 1.96], [11.58, 0.36, 6.66], [11.16, 5.62, 3.97], [9.44, 9.62, 1.57], [5.54, 1.3, 11.28], [0.15, 9.44, 3.55], [9.03, 1.62, 8.43], [4.97, 1.72, 3.3], [3.93, 10.64, 1.38], [9.05, 11.48, 10.67], [6.9, 10.55, 4.06], [7.47, 8.85, 8.48], [5.22, 7.19, 3.17]], "O": [[7.62, 0.13, 9.02], [8.07, 3.48, 0.36], [4.16, 11.57, 8.12], [10.17, 11.37, 0.53], [11.68, 10.42, 6.54], [3.36, 6.39, 2.34], [7.67, 10.75, 2.09], [7.04, 3.55, 3.73], [11.11, 3.34, 8.43], [7.05, 10.37, 6.68], [4.16, 5.98, 11.89], [5.37, 3.45, 6.26], [1.66, 0.37, 6.8], [10.14, 9.71, 3.48], [11.68, 0.61, 4.57], [7.96, 2.62, 6.89], [1.01, 1.96, 2.9], [8.22, 7.79, 10.24], [0.45, 7.39, 3.78], [10.27, 1.08, 11.0], [7.5, 0.09, 11.8], [3.44, 0.41, 2.62], [9.63, 4.94, 10.42], [3.97, 2.96, 11.55], [1.89, 10.18, 8.49], [4.99, 10.01, 3.52], [8.6, 6.48, 0.48], [4.18, 11.92, 11.32], [10.72, 3.28, 4.21], [3.66, 7.87, 4.65], [1.65, 5.11, 10.42], [2.42, 9.87, 12.09], [4.81, 5.34, 4.14], [10.59, 1.54, 1.93], [3.28, 1.85, 4.98], [6.31, 5.76, 1.58], [9.04, 5.21, 7.61], [5.67, 1.35, 1.19], [6.7, 5.16, 10.72], [0.49, 12.2, 0.41], [2.45, 9.89, 2.87], [9.36, 9.8, 8.33], [6.39, 0.36, 4.2], [12.0, 5.49, 5.85], [11.53, 11.56, 9.3], [1.89, 4.31, 7.56], [9.43, 6.41, 4.71], [3.01, 10.56, 5.64], [11.5, 6.17, 8.87], [9.33, 0.04, 6.37], [8.22, 7.83, 6.86], [0.05, 2.42, 12.06], [7.87, 2.99, 9.6], [11.99, 9.21, 1.46], [4.51, 8.43, 1.1], [1.92, 4.11, 1.15], [7.08, 5.43, 5.91]], "Pb": [[0.03, 1.62, 9.83], [3.96, 4.59, 10.15], [6.16, 0.1, 7.21], [0.14, 3.45, 6.42], [3.9, 10.23, 9.93], [7.96, 0.93, 1.55], [0.22, 4.7, 12.16], [3.51, 2.44, 7.08], [2.39, 6.05, 4.45], [10.09, 7.08, 11.08], [4.27, 4.31, 1.35], [8.6, 2.05, 4.72]]}}, "density": {"method": "The volume that VASP's r²SCAN+rVV10 gave after the learned potential's quench.", "known_error": "It was 4% from the measured density (root mean square) in 45 oxide glasses and dense films.", "g_per_cm3": 7.49}, "thermal_conductivity": {"method": "Calculated by the harmonic theory of Allen and Feldman, in r²SCAN+rVV10 without spin, by our plane-wave PAW DFT code. That relaxed the cell's atoms again at its volume, to 0.003 eV/Å, and found its force constants by perturbation theory, at 500 eV and Γ. They were interpolated to 4×4×4 wavevectors, with the long-ranged forces of the Born charges. A mode's diffusivity sums its couplings to the others by the heat flux, and we gave that sum's delta function a Gaussian's standard deviation of 0.78 meV, which is four spacings of the lower half of the modes. The modes have Bose–Einstein statistics, and the structure is frozen at every temperature. Anharmonicity, the long free paths of sound waves, any electrons' heat and a film's interfaces are left out.", "known_error": "It usually reads low, and it failed its check on films. For about 55 bulk oxide glasses at room temperature, it gave a median 0.8 of the measured value, and 0.65 to 1.1 for eight in ten. About a quarter of those were measured as diffusivities, which we multiplied by our own heat capacities. For 19 oxide and nitride films the median was 0.8 too, but that range was 0.5 to 1.6, and it predicted the changes between one laboratory's films no better than assuming none. In–Zn and In–Ga–Zn oxides read 0.45 to 0.75, and no oxide of Hf or Zr could be checked. Other temperatures are nearly unchecked, and the cold values can be much lower still, as Si₃N₄'s was at 100 K.", "at_300_k_w_per_m_k": 0.427, "along_x_y_and_z_at_300_k_w_per_m_k": [0.438, 0.381, 0.462], "by_temperature_w_per_m_k": {"100 K": 0.246, "150 K": 0.319, "200 K": 0.37, "250 K": 0.404, "300 K": 0.427, "400 K": 0.454, "500 K": 0.469, "600 K": 0.478}}, "dielectric_response": {"method": "Perturbation theory in r²SCAN+rVV10 by our DFT code, on a shifted 2×2×2 mesh, with the ions' part from the harmonic modes at Γ. One soft mode can dominate that part in a cell.", "known_error": "These weren't themselves checked against measurements. In 356 oxide cells both constants were a median 2% above those of a method in VASP, whose static constant erred by about 25% against measured oxides. That one was 1.6 to 1.8 times too high for five of nine films with much La or Zr, and only 0.4 to 0.6 of the four highest measured constants, those of Nb₂O₅, SrTa₂O₆, LaLuO₃ and a bismuth borate.", "electronic_dielectric_constant": 4.75, "static_dielectric_constant": 20.5, "mean_born_charges_e": {"Al": 2.81, "Bi": 3.68, "O": -2.41, "Pb": 2.83}}, "run_times": ["r²SCAN+rVV10 relaxation, perturbation theory with a field and Allen–Feldman sums in our DFT code (99 atoms): 907 s on 16 vCPUs (AMD EPYC)."]}